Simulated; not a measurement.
{"formula": "C12H9AuCl3N3", "space_group": "P-1", "property": "band gap", "method": {"name": "HSE06, without phonons or spin–orbit coupling, but for the values that name the coupling", "program": "dft", "known_error": ""}, "notes": ["The change that spin–orbit coupling makes to the gap is from HSE06 made self-consistent with it.", "Coordinates of k are in the reciprocal axes of the conventional cell."], "values": {"band_gap_eV": 2.34, "gap_type": "indirect", "valence_top_at": "zone-boundary point k = (0.5, −0.5, 0.5)", "conduction_bottom_at": "zone-boundary point k = (0, 0, 0.5)", "least_direct_gap_eV": 2.37, "least_direct_gap_at": "zone-boundary point k = (0, 0, 0.5)", "band_gap_with_spin_orbit_eV": 2.39, "least_direct_gap_with_spin_orbit_eV": 2.42}, "structure": {"cell": {"a": 7.762, "b": 9.791, "c": 9.793, "alpha": 112.44, "beta": 96.3, "gamma": 99.56}, "sites": [["Au", "2i", 0.1956, 0.1913, 0.1516], ["C", "2i", 0.0865, 0.7595, 0.3852], ["C", "2i", 0.1191, 0.7086, 0.4975], ["C", "2i", 0.1228, 0.6813, 0.2436], ["C", "2i", 0.1857, 0.5788, 0.4635], ["C", "2i", 0.1887, 0.5531, 0.2233], ["C", "2i", 0.2428, 0.3198, 0.0377], ["C", "2i", 0.2729, 0.5213, 0.9765], ["C", "2i", 0.3148, 0.4052, 0.8621], ["C", "2i", 0.3275, 0.1436, 0.8135], ["C", "2i", 0.3732, 0.3886, 0.7264], ["C", "2i", 0.3831, 0.1298, 0.6835], ["C", "2i", 0.4066, 0.2532, 0.6388], ["N", "2i", 0.2205, 0.5019, 0.3285], ["N", "2i", 0.2304, 0.4661, 0.0817], ["N", "2i", 0.2938, 0.2808, 0.903], ["H", "2i", 0.0322, 0.8591, 0.407], ["H", "2i", 0.0923, 0.7674, 0.6087], ["H", "2i", 0.1004, 0.7203, 0.1547], ["H", "2i", 0.2122, 0.5343, 0.5474], ["H", "2i", 0.2739, 0.6361, 0.991], ["H", "2i", 0.3076, 0.0553, 0.8547], ["H", "2i", 0.3958, 0.4863, 0.6987], ["H", "2i", 0.4109, 0.0225, 0.6148], ["H", "2i", 0.4515, 0.2384, 0.5342], ["Cl", "2i", 0.104, 0.8111, 0.8959], ["Cl", "2i", 0.1419, 0.0496, 0.2929], ["Cl", "2i", 0.5046, 0.8053, 0.8101]], "relaxed_in": "r²SCAN+rVV10", "starting_structure": "a measured one from the Crystallography Open Database"}, "ground_state": {"method": "r²SCAN+rVV10", "program": "dft", "energy_above_hull_meV_per_atom": 302, "band_gap_eV": 1.6, "band_gap_with_spin_orbit_eV": 1.64, "magnetic_order": "none"}, "notes_on_the_results": {"notes": ["The remaining notes are on the crystal's structure and ground state.", "Its volume ends 5% smaller than in the measured structure from which it began. The calculation leaves out thermal and zero-point expansion."]}, "run_times": {"this_property": ["HSE06 single point with band energies, 2 runs (56 atoms): 20 s (8 k-points, bands at 2 k-points) and 33 s (18 k-points, bands at 6 k-points) on 32 vCPUs (AMD EPYC).", "HSE06+SOC single point with band energies (56 atoms, 8 k-points, bands at 2 k-points): 96 s on 32 vCPUs (AMD EPYC).", "Together these used 79 vCPU-minutes."]}}